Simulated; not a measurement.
{"formula": "Cs2LiLuCl6", "space_group": "Fm-3m", "property": "spin–orbit splittings at the band edges", "method": {"name": "r²SCAN with spin–orbit coupling", "program": "dft", "known_error": "In our tests on 11 semiconductors with no atom heavier than tellurium, r²SCAN's split-off energies were typically 5% under the measured ones (in Carrier and Wei, arXiv:cond-mat/0403409), while its gaps are usually too narrow, and its spin splittings have had only one test against measurement (Sakano et al., arXiv:1205.3005)."}, "notes": ["The bands, and so the gap, were made self-consistent with spin–orbit coupling, with no atom moved.", "The crystal has an inversion, which with time reversal keeps every level twofold, so no band's spins are split.", "The remaining notes are on the crystal's structure and ground state.", "The gap of a halide in r²SCAN+rVV10 is typically 25 to 35% too narrow, by our tests."], "values": {"r²SCAN_gap_without_the_coupling_eV": 5.81, "r²SCAN_gap_with_the_coupling_eV": 5.73, "valence_top_at": "Γ", "conduction_bottom_at": "Γ", "valence_spin_splitting_meV": 0, "valence_spin_splitting_coefficient_α_eV_Å": 0, "conduction_split_off_energy_eV": 0.18, "conduction_spin_splitting_meV": 0, "conduction_spin_splitting_coefficient_α_eV_Å": 0}, "structure": {"cell": {"a": 10.306}, "sites": [["Cs", "8c", 0.25, 0.25, 0.25], ["Li", "4a", 0, 0, 0], ["Lu", "4b", 0.5, 0.5, 0.5], ["Cl", "24e", 0.2502, 0, 0]], "relaxed_in": "r²SCAN+rVV10", "starting_structure": "a calculated one from the Materials Project"}, "ground_state": {"method": "r²SCAN+rVV10", "program": "dft", "energy_above_hull_meV_per_atom": 0, "magnetic_order": "none"}, "notes_on_the_results": {"notes": ["Without the coupling, the valence edge at Γ is a threefold level. With it, the second pair of levels there lies under 1 meV lower than the first, and the third 65 meV lower. The closest fit to one threefold level has a split-off energy of 65 meV. That doesn't count as a value, since without the coupling another level lies only 138 meV beyond it, and may be among those pairs.", "Without the coupling, the conduction edge at Γ is a threefold level. With it, the edge there is fourfold, counting spins, and a twofold level lies 179 meV higher, which is the split-off energy."]}, "run_times": {"this_property": ["r²SCAN single point, 2 runs (10 atoms): 6 s (4×4×4 k-mesh) and 6 s (5×5×5 k-mesh) on 4 vCPUs (AMD EPYC).", "r²SCAN single point with band energies, 2 runs (10 atoms, 4×4×4 k-mesh): 7 s (bands at 2 k-points) and 9 s (bands at 20 k-points) on 4 vCPUs (AMD EPYC).", "r²SCAN+SOC single point with band energies (10 atoms, 4×4×4 k-mesh, with a search for the band edges over many further k-points): 10 s on 16 vCPUs (AMD EPYC).", "Together these used 4.5 vCPU-minutes."]}}